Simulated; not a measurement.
{"material": "amorphous Ge₁₀Se₇₆S₁₄", "nominal_atomic_percent": {"Ge": 10.0, "S": 14.0, "Se": 76.0}, "how_its_cells_were_made": "A learned potential (a NEP) cooled 6 melts of about 100 atoms (starting temperature 1200 K) at 0.7 K/ps, under 0.3 GPa, and another, PET-MAD, annealed them. VASP, in r²SCAN+rVV10 without spin, then relaxed each glass's atoms and volume at 0 K. The melts were cooled under a load, which was chosen to bring six trial glasses near their measured densities. So fast a quench leaves more disorder than a real glass has, and the composition may really crystallise or unmix.", "cell": "Number 5 of 6. One cell's values scatter about the glass's.", "atoms_in_the_cell": {"Ge": 10, "S": 14, "Se": 76}, "structure": {"method": "A learned potential's quench, last relaxed in r²SCAN+rVV10 by our DFT code.", "cubic_cell_side_angstrom": 14.456, "positions_angstrom": {"Ge": [[4.49, 12.26, 6.52], [6.89, 5.7, 14.34], [13.09, 11.37, 4.24], [5.55, 13.64, 1.16], [3.34, 5.28, 14.35], [9.11, 8.05, 13.38], [8.6, 12.37, 2.78], [7.49, 10.94, 14.42], [1.35, 7.79, 9.56], [5.3, 2.59, 0.56]], "S": [[0.95, 2.73, 11.52], [1.84, 0.33, 6.36], [1.28, 9.19, 7.76], [7.98, 9.33, 5.25], [4.21, 3.49, 13.29], [6.72, 13.56, 3.07], [6.84, 4.01, 1.34], [2.06, 5.72, 9.02], [10.05, 3.68, 3.14], [6.37, 0.79, 14.26], [6.73, 12.5, 6.33], [11.37, 9.99, 11.64], [1.79, 11.55, 0.29], [0.72, 2.69, 4.07]], "Se": [[12.09, 5.87, 7.62], [4.76, 14.1, 11.36], [0.83, 12.91, 6.27], [7.52, 5.98, 8.12], [3.62, 10.59, 5.04], [14.22, 4.16, 5.42], [6.26, 7.99, 4.84], [7.46, 11.15, 7.93], [13.03, 9.81, 2.43], [6.46, 1.03, 8.49], [12.73, 1.4, 1.78], [9.27, 2.26, 4.62], [14.25, 6.31, 0.41], [13.99, 13.49, 9.56], [4.45, 3.54, 6.44], [0.96, 2.23, 9.36], [10.22, 13.14, 1.23], [8.16, 10.13, 2.07], [13.35, 1.28, 8.88], [7.32, 9.39, 12.65], [7.52, 5.08, 12.11], [11.08, 12.28, 11.63], [12.65, 10.58, 6.46], [9.45, 6.41, 11.71], [11.1, 9.33, 13.72], [9.9, 5.64, 4.28], [13.91, 8.59, 6.63], [13.68, 7.38, 10.61], [6.14, 4.22, 4.97], [5.21, 11.54, 0.17], [4.53, 8.75, 6.23], [9.59, 8.28, 6.37], [1.52, 0.83, 12.53], [0.81, 10.98, 11.41], [2.5, 12.11, 12.76], [14.36, 3.06, 2.04], [12.2, 6.03, 13.72], [8.68, 12.94, 13.88], [3.14, 7.12, 2.84], [8.61, 6.92, 0.94], [1.28, 5.95, 5.73], [10.6, 1.0, 12.12], [1.71, 9.33, 0.04], [11.11, 8.56, 2.82], [11.66, 13.29, 4.16], [13.96, 14.13, 13.04], [3.01, 13.44, 9.72], [14.3, 9.63, 13.08], [5.36, 3.21, 8.57], [1.45, 6.1, 13.14], [1.09, 7.44, 3.89], [12.09, 2.73, 12.51], [7.9, 12.58, 9.72], [0.72, 12.41, 3.89], [3.06, 8.81, 10.9], [7.31, 1.45, 10.61], [9.65, 1.51, 10.03], [4.57, 6.93, 11.0], [11.91, 12.45, 9.45], [3.82, 11.53, 8.72], [12.01, 6.6, 3.97], [11.18, 4.02, 14.29], [3.9, 1.98, 2.41], [6.16, 12.27, 11.32], [4.03, 0.03, 5.89], [13.39, 5.32, 9.55], [6.96, 2.15, 4.15], [4.93, 7.06, 14.31], [3.33, 14.27, 1.67], [8.71, 7.96, 8.51], [2.92, 4.84, 2.19], [10.69, 4.03, 7.47], [9.6, 12.45, 4.94], [4.23, 6.21, 8.79], [8.94, 4.3, 9.0], [13.94, 14.02, 0.92]]}}, "density": {"method": "The volume that VASP's r²SCAN+rVV10 gave after the learned potential's quench.", "known_error": "It was about 4% under the measured density in 32 chalcogenide glasses and films.", "g_per_cm3": 3.94}, "thermal_conductivity": {"method": "Calculated by the harmonic theory of Allen and Feldman, in r²SCAN+rVV10 without spin, by our plane-wave PAW DFT code. That relaxed the cell's atoms again at its volume, to 0.003 eV/Å, and found its force constants by perturbation theory, at 300 eV and Γ. They were interpolated to 4×4×4 wavevectors, with the long-ranged forces of the Born charges. A mode's diffusivity sums its couplings to the others by the heat flux, and we gave that sum's delta function a Gaussian's standard deviation of 0.38 meV, which is four spacings of the lower half of the modes. The modes have Bose–Einstein statistics, and the structure is frozen at every temperature. Anharmonicity, the long free paths of sound waves, any electrons' heat and a film's interfaces are left out.", "known_error": "It usually reads low, and it failed its check on changes. For about 35 chalcogenide glasses and films at room temperature, it gave a median of about 0.75 of the measured value, and 0.6 to 1.15 for eight in ten. Most bulk selenides read about 0.7, as did Ge₂Sb₂Te₅, the best-measured film, while one laboratory's films and two Te-rich glasses mostly read high. It followed the changes among bulk Ge–Ga–Se glasses, but among like tellurides it did worse than assuming none. Other temperatures are unchecked, and many such glasses soften or crystallise below 600 K.", "at_300_k_w_per_m_k": 0.124, "along_x_y_and_z_at_300_k_w_per_m_k": [0.133, 0.138, 0.101], "by_temperature_w_per_m_k": {"100 K": 0.115, "150 K": 0.12, "200 K": 0.122, "250 K": 0.123, "300 K": 0.124, "400 K": 0.124, "500 K": 0.125, "600 K": 0.125}}, "dielectric_response": {"method": "Perturbation theory in r²SCAN+rVV10 by our DFT code, on one shifted k-point, with the ions' part from the harmonic modes at Γ. One soft mode can dominate that part in a cell.", "known_error": "These weren't checked against measurements, and defect levels in a quenched cell's gap can inflate them. In 99 chalcogenide cells the electronic constant was a median 6% above that of a method in VASP, and the static one 9%.", "electronic_dielectric_constant": 6.6, "static_dielectric_constant": 8.11, "mean_born_charges_e": {"Ge": 2.48, "S": -0.82, "Se": -0.18}}, "run_times": ["r²SCAN+rVV10 relaxation, perturbation theory with a field and Allen–Feldman sums in our DFT code (100 atoms): 1,062 s on 16 vCPUs (AMD EPYC)."]}